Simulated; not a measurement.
{"formula": "KNbF6", "space_group": "P4_2/mcm", "property": "electric field gradients and quadrupole couplings", "method": {"name": "r²SCAN", "program": "dft", "known_error": "In our tests on 74 crystals, 83 quadrupole couplings of various elements lay typically 10% from the measured ones, and within 25% four times in five, though small ones can be far off."}, "notes": ["The gradients are for atoms at rest. Vzz is the tensor's principal value of largest size. A coupling is the size of eQVzz/h, for the isotope's tabulated quadrupole moment Q (Stone, IAEA, INDC(NDS)-0833, 2021). A site's number counts its element's sites in the structure's order.", "The remaining notes are on the crystal's structure and ground state.", "The gap of a halide in r²SCAN is typically 25 to 35% too narrow, by our tests."], "structure": {"cell": {"a": 5.262, "c": 9.673}, "sites": [["K", "2b", 0, 0, 0.25], ["Nb", "2c", 0.5, 0.5, 0], ["F", "4i", 0.2429, 0.2429, 0], ["F", "8o", 0.3181, 0.3181, 0.362]], "relaxed_in": "r²SCAN", "starting_structure": "a calculated one from the Materials Project"}, "values": {"sites": {"K": {"Vzz_1e21_V_per_m2": 0.67, "asymmetry": 0.0, "isotope": "39K", "quadrupole_coupling_size_MHz": 0.975, "highest_NQR_line_MHz": 0.488}, "Nb": {"Vzz_1e21_V_per_m2": -1.62, "asymmetry": 0.66, "Vzz_axis": "at right angles to c", "isotope": "93Nb", "quadrupole_coupling_size_MHz": 12.6, "highest_NQR_line_MHz": 2.02}, "F1": {"Vzz_1e21_V_per_m2": 3.61, "asymmetry": 0.31}, "F2": {"Vzz_1e21_V_per_m2": 3.8, "asymmetry": 0.15}}}, "ground_state": {"method": "r²SCAN", "program": "dft", "energy_above_hull_meV_per_atom": 0, "magnetic_order": "none"}, "notes_on_the_results": {"notes": ["By Löwdin's projections, Nb's d orbitals hold 2.65 electrons, and dxy + dx²−y² − (dxz + dyz)/2 − dz² is −0.01, with z along the axis of Vzz. These counts move charge from anions to cations, so they compare only between sites with like neighbours, and to about 0.03 electron. A positive imbalance makes Vzz more positive, but uneven p orbitals, which aren't counted, often outweigh it.", "The remaining notes are on the crystal's structure and ground state.", "The crystal's relaxation began in space group P-4c2 with 16 atoms in the primitive cell, and ended within 0.03 Å of the higher symmetry of space group P4_2/mcm."]}, "run_times": {"this_property": ["r²SCAN single point with electric field gradients (16 atoms, 150 k-points): 9 s on 4 vCPUs (AMD EPYC).", "r²SCAN single point (16 atoms, 150 k-points): 11 s on 4 vCPUs (AMD EPYC).", "Together these used 80 vCPU-seconds."]}}